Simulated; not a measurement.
{"formula": "ZrRh4Zn2Sn", "space_group": "P4/mmm", "property": "relaxed structure and formation energy", "method": {"name": "r²SCAN", "program": "dft", "known_error": "On alloys and other crystals with few anions or none in our tests, it missed measured formation enthalpies by 0.05 eV per atom and volumes by 1.5% on average. Its competing phases and elements may have used one too. Put on one zero, their energies agreed within 0.13 meV per atom in nine of ten, but about one magnetic run in fifty ended in another state."}, "notes": ["A learned potential took the relaxation's first steps, and DFT finished it. No distortion of lower symmetry was looked for, except any that an order of spins or orbitals brings, so the crystal may be unstable against one.", "The values with spin–orbit coupling rest on a further run, with no atom moved. All the others leave it out.", "The hull is built from a list of measured and predicted phases of these elements, in the same method. Most of those were relaxed by a learned potential and then loosely by DFT, which in a few left the potential's cell as it was.", "In our tests the cohesive energies of 22 transition metals missed by 0.4 eV per atom on average, and a compound carries its elements' errors in proportion.", "The states at the Fermi level are averaged over about 0.1 eV.", "A label such as Zn1 counts that element's sites, in the structure's order.", "Our list of phases has no other structure of this formula, so none was compared.", "r²SCAN puts grey tin, the reference for Sn, about 0.1 eV per atom too far below white tin, the metal (against the real difference in Mehl et al., arXiv:2010.07168). So a metal's formation energy can be about 0.1 eV too high for each Sn atom, as our fit to measured intermetallics also finds, with a wide scatter. That changes its energy above the hull only where elemental Sn is a competing phase."], "structure": {"cell": {"a": 4.308, "c": 6.513}, "sites": [["Zr", "1a", 0, 0, 0], ["Rh", "4i", 0, 0.5, 0.2553], ["Zn", "1b", 0, 0, 0.5], ["Zn", "1c", 0.5, 0.5, 0], ["Sn", "1d", 0.5, 0.5, 0.5]], "relaxed_in": "r²SCAN", "before_relaxation": {"source": "a calculated one from the Open Quantum Materials Database", "space_group": "P4/mmm", "cell": {"a": 4.353, "c": 6.568}, "sites": [["Zr", "1a", 0, 0, 0], ["Rh", "4i", 0, 0.5, 0.256], ["Zn", "1b", 0, 0, 0.5], ["Zn", "1c", 0.5, 0.5, 0], ["Sn", "1d", 0.5, 0.5, 0.5]]}}, "values": {"formation_energy_eV_per_atom": -0.711, "energy_above_hull_meV_per_atom": 0, "cohesive_energy_eV_per_atom": 4.92, "band_gap_eV": 0.0, "states_at_fermi_level_per_eV_per_atom": 0.19, "unenhanced_sommerfeld_coefficient_mJ_per_K2_per_mol_of_atoms": 0.45, "density_g_per_cm3": 10.33, "volume_Å3_per_atom": 15.11, "magnetic_order": "none", "formation_energy_with_spin_orbit_eV_per_atom": -0.708, "band_gap_with_spin_orbit_eV": 0.0, "states_at_fermi_level_with_spin_orbit_per_eV_per_atom": 0.19, "dimensions_of_bonding": 3, "is_polar": false, "nearest_neighbours_Å": {"Rh–Sn": 2.68, "Rh–Zn": 2.68, "Zr–Rh": 2.72}, "neighbours": {"Zr": "8 Rh at 2.72 Å and 6 Zn (4 at 3.05 and 2 at 3.26 Å)", "Rh": "4 Zn (2 at 2.68 and 2 at 2.72 Å), 2 Sn at 2.68 Å, 2 Zr at 2.72 Å and 4 Rh at 3.05 Å", "Zn1": "8 Rh at 2.68 Å, 4 Sn at 3.05 Å and 2 Zr at 3.26 Å", "Zn2": "8 Rh at 2.72 Å and 4 Zr at 3.05 Å", "Sn": "8 Rh at 2.68 Å and 4 Zn at 3.05 Å"}, "lowest_mixture_of_other_formulas": [{"formula": "Rh3Zn2Sn", "space_group": "P-3m1", "share_of_atoms": 0.516, "formation_energy_eV_per_atom": -0.543, "structure_is_by_analogy": true}, {"formula": "ZrRh2Zn", "space_group": "Fm-3m", "share_of_atoms": 0.312, "formation_energy_eV_per_atom": -0.848, "structure_is_from": "the Materials Project"}, {"formula": "Zr2Rh3Sn2", "space_group": "R3m", "share_of_atoms": 0.109, "formation_energy_eV_per_atom": -0.867, "structure_is_by_analogy": true}, {"formula": "Zr2Rh5Sn", "space_group": "Pbam", "share_of_atoms": 0.062, "formation_energy_eV_per_atom": -0.885, "structure_is_from": "Alexandria"}], "energy_above_that_mixture_meV_per_atom": -16}, "notes_on_the_results": {"notes": ["The formation energy is relative to ω-Zr (lower in r²SCAN than its usual form), fcc Rh, hcp Zn and grey Sn.", "The relaxed crystal is itself among the listed phases, one from OQMD.", "No lower state came from starting with parallel spins.", "Its electrons could fill whole bands, but these overlap the next by at least 1.14 eV."]}, "run_times": {"relaxation_and_ground_state": ["The learned potential PET-MAD, first guess at the structure, which DFT may not use (8 atoms): 14 s on 4 vCPUs (AMD EPYC).", "r²SCAN single point, 5 runs (8 atoms): from 8 s (256 k-points, light settings) to 16 s (720 k-points) on 4 vCPUs (AMD EPYC), summing to 61 s.", "r²SCAN relaxation (8 atoms, 294 k-points, 7 steps): 20 s on 4 vCPUs (AMD EPYC).", "r²SCAN relaxation (8 atoms, 720 k-points, 4 steps): 11 s on 16 vCPUs (AMD EPYC).", "r²SCAN single point with band energies (8 atoms, 384 k-points, bands at 186 k-points): 22 s on 4 vCPUs (AMD EPYC).", "r²SCAN single point with density of states (8 atoms, 245 k-points, 1,960-point k-mesh for the density of states): 10 s on 4 vCPUs (AMD EPYC).", "r²SCAN+SOC single point with density of states (8 atoms, 245 k-points, 1,960-point k-mesh for the density of states): 23 s on 16 vCPUs (AMD EPYC).", "Together these used 18 vCPU-minutes."]}}